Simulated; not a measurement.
{"formula": "Y10Ta4O25", "space_group": "Pm", "property": "band gap", "method": {"name": "HSE06, without phonons or spin–orbit coupling, but for the values that name the coupling", "program": "dft"}, "notes": ["The change that spin–orbit coupling makes to the gap is from HSE06 made self-consistent with it.", "Coordinates of k are in the reciprocal axes of the conventional cell."], "caution": "The crystal's structure or ground state is in some doubt; see the notes after the results.", "structure": {"cell": {"a": 6.449, "b": 3.715, "c": 42.509, "beta": 92.95}, "sites": [["Y", "1a", 0, 0, 0], ["Y", "1a", 0.0293, 0, 0.2076], ["Y", "1a", 0.121, 0, 0.4256], ["Y", "1a", 0.1891, 0, 0.639], ["Y", "1a", 0.2788, 0, 0.8571], ["Y", "1a", 0.3323, 0, 0.0739], ["Y", "1a", 0.4021, 0, 0.2821], ["Y", "1a", 0.4703, 0, 0.4952], ["Y", "1a", 0.5586, 0, 0.7133], ["Y", "1a", 0.6244, 0, 0.9273], ["Y", "1a", 0.751, 0, 0.3513], ["Y", "1a", 0.8397, 0, 0.5694], ["Y", "1a", 0.9075, 0, 0.7829], ["Y", "1b", 0.1082, 0.5, 0.93], ["Y", "1b", 0.2348, 0.5, 0.3557], ["Y", "1b", 0.3909, 0.5, 0.787], ["Y", "1b", 0.5138, 0.5, 0.2124], ["Y", "1b", 0.6734, 0.5, 0.6433], ["Y", "1b", 0.829, 0.5, 0.0707], ["Y", "1b", 0.9546, 0.5, 0.4994], ["Ta", "1a", 0.6765, 0, 0.1428], ["Ta", "1b", 0.0351, 0.5, 0.7141], ["Ta", "1b", 0.1586, 0.5, 0.1393], ["Ta", "1b", 0.3163, 0.5, 0.5703], ["Ta", "1b", 0.4723, 0.5, 0.0025], ["Ta", "1b", 0.598, 0.5, 0.4265], ["Ta", "1b", 0.7543, 0.5, 0.858], ["Ta", "1b", 0.8813, 0.5, 0.2823], ["O", "1a", -0.0067, 0, 0.0528], ["O", "1a", -0.0261, 0, 0.1559], ["O", "1a", 0.0661, 0, 0.3739], ["O", "1a", 0.1329, 0, 0.4786], ["O", "1a", 0.2237, 0, 0.8053], ["O", "1a", 0.2437, 0, 0.5784], ["O", "1a", 0.2894, 0, 0.91], ["O", "1a", 0.3096, 0, 0.1343], ["O", "1a", 0.3373, 0, 0.2314], ["O", "1a", 0.3971, 0, 0.0099], ["O", "1a", 0.4128, 0, 0.3352], ["O", "1a", 0.5053, 0, 0.6615], ["O", "1a", 0.525, 0, 0.4345], ["O", "1a", 0.57, 0, 0.7663], ["O", "1a", 0.6521, 0, 0.0969], ["O", "1a", 0.6813, 0, 0.8658], ["O", "1a", 0.6705, 0, 0.1919], ["O", "1a", 0.7866, 0, 0.5176], ["O", "1a", 0.8118, 0, 0.2901], ["O", "1a", 0.8514, 0, 0.6224], ["O", "1a", 0.9434, 0, 0.9485], ["O", "1a", 0.9626, 0, 0.7222], ["O", "1b", 0.0086, 0.5, 0.5557], ["O", "1b", 0.0436, 0.5, 0.7623], ["O", "1b", 0.0531, 0.5, 0.8654], ["O", "1b", 0.0708, 0.5, 0.669], ["O", "1b", 0.1662, 0.5, 0.9865], ["O", "1b", 0.1972, 0.5, 0.0938], ["O", "1b", 0.1784, 0.5, 0.2894], ["O", "1b", 0.1988, 0.5, 0.1858], ["O", "1b", 0.29, 0.5, 0.4117], ["O", "1b", 0.3252, 0.5, 0.6186], ["O", "1b", 0.3337, 0.5, 0.7209], ["O", "1b", 0.3517, 0.5, 0.5251], ["O", "1b", 0.4464, 0.5, 0.8431], ["O", "1b", 0.486, 0.5, 0.0506], ["O", "1b", 0.5129, 0.5, 0.9572], ["O", "1b", 0.5538, 0.5, 0.1505], ["O", "1b", 0.5732, 0.5, 0.2685], ["O", "1b", 0.6059, 0.5, 0.4747], ["O", "1b", 0.6148, 0.5, 0.5769], ["O", "1b", 0.6348, 0.5, 0.3814], ["O", "1b", 0.7274, 0.5, 0.6995], ["O", "1b", 0.759, 0.5, 0.9061], ["O", "1b", 0.7726, 0.5, 0.0088], ["O", "1b", 0.7925, 0.5, 0.813], ["O", "1b", 0.8742, 0.5, 0.124], ["O", "1b", 0.8854, 0.5, 0.3305], ["O", "1b", 0.8965, 0.5, 0.4333], ["O", "1b", 0.9136, 0.5, 0.2364]], "relaxed_in": "r²SCAN", "starting_structure": "a calculated one from the Materials Project"}, "values": {"band_gap_eV": 4.93, "gap_type": "indirect", "valence_top_at": "zone-boundary point k = (0.5, 0, −0.5)", "conduction_bottom_at": "Γ", "least_direct_gap_eV": 5.03, "least_direct_gap_at": "Γ", "band_gap_with_spin_orbit_eV": 4.89, "least_direct_gap_with_spin_orbit_eV": 5.0}, "ground_state": {"method": "r²SCAN", "program": "dft", "energy_above_hull_meV_per_atom": 47, "band_gap_eV": 3.84, "band_gap_with_spin_orbit_eV": 3.81, "magnetic_order": "none"}, "notes_on_the_results": {"notes": ["The remaining notes are on the crystal's structure and ground state.", "The crystal's relaxation moved far from the starting structure."], "on_the_method": {"known_error": "In our tests on 35 oxides of early transition metals to which it gave over 4 eV, HSE06's gap was always wider than the measured one, mostly an edge of absorption, by 1.0 eV on average."}}, "run_times": {"this_property": ["HSE06 single point with band energies, 2 runs (78 atoms, 15 k-points): 2.2 min (bands at 1 k-point) and 3.9 min (bands at 3 k-points) on 32 vCPUs.", "HSE06+SOC single point with band energies (78 atoms, 15 k-points, bands at 1 k-point): 13 min on 32 vCPUs (AMD EPYC).", "Together these used 10 vCPU-hours."]}}